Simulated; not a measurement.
{"formula": "RbInS2", "space_group": "C2/c", "property": "orbital make-up of the electronic states", "method": {"name": "r²SCAN+rVV10, with Löwdin's projections of the states", "program": "our DFT code", "known_error": "In our tests on 61 crystals, our DFT code and VASP agreed within 0.05 eV on a centre and 1 point on a share nine times in ten, but another choice of orbitals often changes a share by 10 to 60% of itself, and typically moves a centre by 0.1 eV, or by 0.3 for an early metal's d and 0.7 for a metal's p."}, "notes": ["Our DFT code projects the states on free atoms' orbitals, made orthogonal by Löwdin's method, and our own script averages over energy, so counts and shares are approximate.", "A shell's centre is the mean energy of the middle 80% of its filled states, over all its element's atoms, and its marks are the means around their 10% and 90% points. Its count includes its share of the bonds, so a formally empty shell has one too.", "Energies are from the valence-band top, and states are counted down to −17 eV. A shell may have gaps between its marks, so its centre is a mean and needn't be a level. Weight in a distant band can pull a mark far out, and the centre too.", "The shares of the highest filled and the lowest empty state are means over any states that are degenerate with them. Those within 0.3 eV can differ, since a flatter band nearby can outweigh that state.", "These states are calculated without spin–orbit coupling, which would split In 5p and Rb 4p.", "The remaining notes are on the crystal's structure and ground state.", "The gap in r²SCAN+rVV10 is typically 20 to 30% too narrow, by our tests."], "caution": "Some of these results are doubtful; see the notes after them.", "structure": {"cell": {"a": 11.079, "b": 11.079, "c": 15.595, "beta": 100.26}, "sites": [["Rb", "8f", 0.035, 0.1876, 0.3874], ["Rb", "8f", 0.2156, 0.4384, 0.1133], ["In", "8f", 0.1017, 0.1882, 0.6594], ["In", "8f", 0.1469, 0.4367, 0.8408], ["S", "4e", 0, 0.428, 0.25], ["S", "4e", 0, 0.9471, 0.25], ["S", "8f", 0.0467, 0.3129, 0.9391], ["S", "8f", 0.2031, 0.0627, 0.5623], ["S", "8f", 0.2404, 0.1878, 0.2495]], "relaxed_in": "r²SCAN+rVV10", "starting_structure": "a measured one from the Crystallography Open Database"}, "values": {"filled_shells": {"Rb 4p": {"electrons_per_atom": 6.0, "centre_eV": -9.81, "lower_mark_eV": -10.1, "upper_mark_eV": -9.7}, "In 5s": {"electrons_per_atom": 0.9, "centre_eV": -5.68, "lower_mark_eV": -11.9, "upper_mark_eV": -3.5}, "In 5p": {"electrons_per_atom": 1.6, "centre_eV": null, "lower_mark_eV": null, "upper_mark_eV": -1.3}, "S 3p": {"electrons_per_atom": 4.9, "centre_eV": -1.29, "lower_mark_eV": -3.7, "upper_mark_eV": -0.2}}, "shares_within_0.3_eV_of_the_valence_band_top_percent": {"S 3p": 97, "the rest": 3}, "shares_within_0.3_eV_of_the_conduction_band_bottom_percent": {"In 5s": 28, "S 3p": 22, "In 5p": 1, "the rest": 49}, "shares_of_the_highest_filled_state_percent": {"S 3p": 97, "the rest": 2}, "shares_of_the_lowest_empty_state_percent": {"In 5s": 27, "S 3p": 17, "In 5p": 1, "the rest": 55}}, "ground_state": {"method": "r²SCAN+rVV10", "program": "our DFT code", "energy_above_hull_meV_per_atom": 0, "magnetic_order": "none"}, "notes_on_the_results": {"notes": ["Part of In 5p lies far down, among the s bands, which pull its lower mark down to −11.5 eV, and can pull its centre too, which comes out at −4.85 eV, so neither is given as a value.", "The highest energy at which Rb 4p holds most of the states is −9.53 eV, and the next band begins 4.60 eV above that.", "The rest of the states lies in shells that aren't named, such as most elements' outer s, or in no orbital, as between the atoms. At the conduction-band bottom it is so large that the named shells are a poor description. Most metals' empty p shells aren't projected on, so their neighbours' counts and shares take in part of that weight.", "The remaining notes are on the crystal's structure and ground state.", "Only estimates put some other structures of this formula higher, so one may still be lower. They rest partly on a stored DFT result in ABINIT's r²SCAN, shifted by a fit to the scale of our DFT code's r²SCAN+rVV10, and partly on structures that a learned potential relaxed, and DFT didn't."]}, "run_times": {"this_property": ["Our DFT code, r²SCAN+rVV10 single point with density of states (32 atoms, 48 k-points, 196-point k-mesh for the density of states): 2.4 min on 16 vCPUs (Intel Xeon)."]}}